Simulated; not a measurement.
{"formula": "Sn2O(SO4)", "space_group": "P-42_1c", "property": "orbital make-up of the electronic states", "method": {"name": "r²SCAN, with Löwdin's projections of the states", "program": "our DFT code", "known_error": "In our tests on 61 crystals, our DFT code and VASP agreed within 0.05 eV on a centre and 1 point on a share nine times in ten, but another choice of orbitals often changes a share by 10 to 60% of itself, and typically moves a centre by 0.1 eV, or by 0.3 for an early metal's d and 0.7 for a metal's p."}, "notes": ["Our DFT code projects the states on free atoms' orbitals, made orthogonal by Löwdin's method, and our own script averages over energy, so counts and shares are approximate.", "A shell's centre is the mean energy of the middle 80% of its filled states, over all its element's atoms, and its marks are the means around their 10% and 90% points. Its count includes its share of the bonds, so a formally empty shell has one too.", "What a shell has below the lowest energy that is counted, as in the 2s bands of N, O and F, is left out, so its count can be short.", "Energies are from the valence-band top, and states are counted down to −12 eV, or −17 for Sn 5s. A shell may have gaps between its marks, so its centre is a mean and needn't be a level. Weight in a distant band can pull a mark far out, and the centre too.", "The shares of the highest filled and the lowest empty state are means over any states that are degenerate with them. Those within 0.3 eV can differ, since a flatter band nearby can outweigh that state.", "The rest of the states lies in shells that aren't named, such as most elements' outer s, or in no orbital, as between the atoms.", "These states are calculated without spin–orbit coupling, which would split Sn 5p.", "The remaining notes are on the crystal's structure and ground state.", "The gap in r²SCAN is typically 20 to 30% too narrow, by our tests."], "caution": "The crystal's structure or ground state is in some doubt; see the notes after the results.", "structure": {"cell": {"a": 10.979, "c": 8.974}, "sites": [["Sn", "8e", 0.005, 0.1618, 0.1337], ["Sn", "8e", 0.0154, 0.2896, 0.757], ["S", "8e", 0.2072, 0.7925, 0.5078], ["O", "8e", 0.0169, 0.1266, 0.8881], ["O", "8e", 0.102, 0.8322, 0.5989], ["O", "8e", 0.1521, 0.321, 0.438], ["O", "8e", 0.1583, 0.7151, 0.0055], ["O", "8e", 0.1653, 0.1871, 0.65]], "relaxed_in": "r²SCAN", "starting_structure": "a calculated one from the Materials Project"}, "values": {"filled_shells": {"Sn 5s": {"electrons_per_atom": 1.7, "centre_eV": -3.38, "lower_mark_eV": -7.8, "upper_mark_eV": -0.2}, "Sn 5p": {"electrons_per_atom": 1.1, "centre_eV": -2.99, "lower_mark_eV": -7.7, "upper_mark_eV": -0.2}, "S 3p": {"electrons_per_atom": 1.2, "centre_eV": -7.16, "lower_mark_eV": -8.1, "upper_mark_eV": -4.6}, "O 2p": {"electrons_per_atom": 4.9, "centre_eV": -3.83, "lower_mark_eV": -7.8, "upper_mark_eV": -1.4}}, "shares_within_0.3_eV_of_the_valence_band_top_percent": {"O 2p": 39, "Sn 5s": 36, "Sn 5p": 22, "the rest": 2}, "shares_within_0.3_eV_of_the_conduction_band_bottom_percent": {"Sn 5p": 75, "O 2p": 6, "S 3p": 2, "Sn 5s": 2, "the rest": 15}, "shares_of_the_highest_filled_state_percent": {"O 2p": 41, "Sn 5s": 36, "Sn 5p": 21, "the rest": 2}, "shares_of_the_lowest_empty_state_percent": {"Sn 5p": 74, "O 2p": 8, "S 3p": 2, "Sn 5s": 1, "the rest": 15}}, "ground_state": {"method": "r²SCAN", "program": "our DFT code", "energy_above_hull_meV_per_atom": 164, "magnetic_order": "none"}, "notes_on_the_results": {"notes": ["The remaining notes are on the crystal's structure and ground state.", "Learned potentials relaxed some other structures of this formula and put them higher, and DFT didn't calculate them, so one may still be lower."]}, "run_times": {"this_property": ["Our DFT code, r²SCAN single point with density of states (64 atoms, 3×3×3 k-mesh, 175-point k-mesh for the density of states): 4.9 min on 16 vCPUs (AMD EPYC)."]}}